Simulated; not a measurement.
{"formula": "ZnGeAs2", "space_group": "I-42d", "property": "Pockels effect", "method": {"name": "r²SCAN perturbation theory for χ⁽²⁾, the Raman tensors, the Born charges and the vibrations at Γ, in a clamped cell at 0 K and at low optical frequency", "program": "The DFT code, with our own scripts for combining those by Veithen, Gonze and Ghosez's formula", "known_error": "The error of these figures isn't known, since our tests against measurement counted no such run."}, "caution": "Some of these results are doubtful; see the notes after them.", "values": {"largest_r_pm_per_V": null, "largest_n3r_pm_per_V": null, "largest_n3r_over_the_permittivity_along_the_field_pm_per_V": null}, "structure": {"cell": {"a": 5.672, "c": 11.203}, "sites": [["Zn", "4a", 0, 0, 0], ["Ge", "4b", 0, 0, 0.5], ["As", "8d", 0.2509, 0.25, 0.125]], "relaxed_in": "r²SCAN", "starting_structure": "a measured one from the Crystallography Open Database"}, "ground_state": {"method": "r²SCAN", "program": "dft", "energy_above_hull_meV_per_atom": 0, "magnetic_order": "none"}, "notes_on_the_results": {"notes": ["This run failed a check, so its figures are only in these notes, as calculated, and aren't given as values. In r²SCAN the least direct gap is only 0.60 eV, which is too small for us to rely on a response of third order.", "The electrons' response keeps r²SCAN's own gap, which is about 0.6 eV on its k-mesh, though a mesh can miss the band edges. The cell is clamped, as above its acoustic resonances, so the part that a piezoelectric strain adds is left out.", "r in pm/V, with its electrons' and its ions' parts in brackets, and x, y and z along a, b and c: r₆₃ = −4.27 (−5.30, +1.03), r₄₁ = −4.03 (−5.09, +1.06), and symmetry gives the rest.", "The largest coefficient for any polarisation of the light and direction of the field is 4.75 pm/V, for light polarised at θ = 56° from z and φ = 45° from x, and a field at θ = 51° from z and φ = 45° from x. The clamped permittivity along that field is 15.2.", "Of that coefficient, taken as positive, the electrons give +5.96 pm/V and the ions −1.21. The ions' largest parts come from the vibrations at 272 cm⁻¹ (−0.57 pm/V, with its kinetic energy 52% on Ge and 44% on As), 268 cm⁻¹ (−0.35 pm/V, with 53% on As and 46% on Ge) and 186 cm⁻¹ (−0.13 pm/V, with 67% on Zn and 25% on Ge).", "The electrons' refractive index n at low frequency is 3.660 for light polarised across c and 3.733 along it. A field E changes the refractive index n by −n³rE/2.", "The product n³r reaches 237 pm/V, for about the same light and field as r.", "The ratio of n³r to the clamped permittivity along the field reaches 15.7 pm/V, for about the same light and field as r.", "The k-points, the basis and the real-space grids leave an error of up to about 8% of the largest entry of χ⁽²⁾ or of the Raman tensors. That is the program's own bound, whose part from the k-points was 2 to 25 times the true error in our tests.", "The remaining notes are on the crystal's structure and ground state.", "Only estimates put some other structures of this formula higher, so one may still be lower. They rest partly on a stored DFT result in the DFT code's r²SCAN+rVV10, shifted by a fit to the scale of the DFT code's r²SCAN, and partly on a structure that a learned potential relaxed, and DFT didn't.", "At its size, the gap in r²SCAN is typically 20 to 40% too narrow, by our tests, and can be under half the real one."]}, "run_times": {"this_property": ["r²SCAN DFPT Raman tensors and χ⁽²⁾ with their ground state (8 atoms, 4×4×4 k-mesh, 2,016-point k-mesh for the field's response in a reduced basis): 56 min on 32 vCPUs (AMD EPYC).", "r²SCAN DFPT Γ-point phonons, permittivity and Born charges with their ground state (8 atoms, 200 k-points, 4,320-point k-mesh for the field's response in a reduced basis): 29 min on 32 vCPUs (Intel Xeon).", "Together these used 45 vCPU-hours."]}}